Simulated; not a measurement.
{"material": "amorphous B₅₆Si₄₄ oxide", "family": "silicate glasses and oxynitrides", "design": {"base": "Si", "second": "B", "second_percent": 56, "third": null, "third_percent": 0, "fourth": null, "fourth_percent": 0, "nitrogen": 0}, "nominal_atomic_percent": {"B": 20.59, "O": 63.24, "Si": 16.18}, "method": "One cell of this glass, which learned potentials quenched from the melt and DFT then relaxed. One cell's values scatter about the glass's. Springs kept the hot anions from pairing. So fast a quench leaves more disorder than a real glass has, and the composition may really crystallise or unmix. VASP then calculated the cells in r²SCAN+rVV10 at one k-point, without spin. A cell counts as relaxed if no force is over 0.15 eV/Å. A learned potential proposes how the ions follow a strain or a field, and directions in which it slides are pinned. That can leave one cell's modulus a fifth too high. The moduli are Voigt's averages, an upper bound. Neighbours are counted within 1.32 times the cation's usual distance to its three nearest anions, and their means are over the cations. The mean bond length averages each kind of bond's median. The formation energy is from the elements' crystals and molecules, whose runs had their own cutoff and k-meshes, with no correction. The electrons' responses are plain r²SCAN's. The spectrum is of independent electrons on a finer mesh, with the empty bands raised by HSE06's shift. Tauc's line is fitted where α is 30,000 to 200,000 per cm, and no gap is given where it ends well below the cells' lowest transitions. The index is at 633 nm, from ε∞ in a finite field, with that spectrum's dispersion.", "check_against_measurements": {"summary": "Against measurements on dense films and bulk glasses of oxides and oxynitrides, this method's mean error, and its root-mean-square error in a change, were: density 1% low and 5% (45 cases); Young's modulus 18% low and 21% (29 cases); index 1% high and 3% (34 cases); dielectric constant κ 3% low and 37% (76 cases); Tauc gap 13% low and 23% (31 cases, and 1 with no value). Over amorphous materials of all sorts, they were 1% high and 2% for 50 bond lengths, and 1% high and 13% for 53 coordination numbers. No formation energy or thermal conductivity was compared.", "properties": {"density": {"bar": "met", "least_change_taken_as_resolved": "12%"}, "Young's modulus": {"bar": "missed, with an error in a change of 21% (23% among films), against a bar of 11% and 64% for predicting no change", "least_change_taken_as_resolved": "26%"}, "refractive index": {"bar": "missed, with an error in a change of 4.1% among films, against a bar of 3.5% and 19% for predicting no change", "least_change_taken_as_resolved": "7%"}, "dielectric constant κ": {"bar": "missed, with an error in a change of 37% (45% among films), against a bar of 15% and 90% for predicting no change", "least_change_taken_as_resolved": "57%"}, "Tauc gap": {"bar": "missed, with an error in a change of 23%, against a bar of 9% and 39% for predicting no change", "least_change_taken_as_resolved": "26%"}, "mean bond length": {"bar": "missed, with an error in a change of 2.7% among films, against a bar of 2% and 22% for predicting no change", "least_change_taken_as_resolved": "4%"}, "mean coordination number": {"bar": "missed, with an error in a change of 13% (15% among films), against a bar of 10% and 69% for predicting no change", "least_change_taken_as_resolved": "17%"}}}, "atoms_in_the_cell": {"B": 20, "O": 62, "Si": 16}, "density_g_per_cm3": 2.063, "youngs_modulus_gpa": 38.679, "mean_coordination": 3.5, "mean_bond_length_angstrom": 1.495, "formation_energy_ev_per_atom": -2.725, "bulk_modulus_gpa": 25.902, "shear_modulus_gpa": 15.458, "failures": [], "structure_from_the_learned_potential": {"cubic_cell_side_angstrom": 11.084, "positions_angstrom": {"B": [[8.215, 2.087, 1.214], [7.544, 0.334, 8.357], [5.313, 2.796, 5.451], [3.17, 8.058, 8.047], [7.845, 10.705, 3.974], [10.085, 2.524, 6.332], [6.002, 1.62, 0.496], [5.591, 5.917, 0.135], [1.367, 1.656, 2.973], [4.197, 8.457, 2.898], [0.841, 8.235, 7.41], [1.666, 0.38, 5.16], [8.983, 8.255, 4.105], [4.756, 4.206, 7.435], [0.71, 0.982, 7.298], [2.409, 1.073, 9.252], [4.343, 6.101, 9.02], [10.839, 8.574, 2.515], [7.805, 1.866, 5.298], [9.925, 8.75, 0.385]], "O": [[8.115, 8.041, 6.944], [7.255, 10.318, 2.826], [6.633, 5.081, 4.189], [4.881, 5.517, 10.103], [5.174, 0.479, 3.484], [2.998, 0.062, 4.946], [8.297, 5.42, 2.209], [1.14, 3.173, 0.394], [4.208, 8.629, 4.261], [2.847, 1.55, 2.775], [5.018, 3.072, 8.065], [5.066, 5.647, 1.367], [8.991, 5.044, 10.893], [3.687, 0.961, 8.743], [9.551, 8.771, 2.939], [9.194, 7.602, 0.373], [6.247, 0.769, 8.305], [1.852, 8.252, 8.334], [9.186, 5.042, 4.576], [9.904, 7.868, 5.089], [1.18, 8.228, 6.08], [0.747, 0.994, 1.828], [5.457, 2.143, 10.448], [10.64, 8.147, 7.886], [6.88, 2.423, 1.195], [2.424, 5.067, 1.756], [0.924, 1.027, 4.248], [1.232, 0.071, 6.438], [6.797, 6.52, 11.038], [9.17, 3.001, 1.505], [7.883, 7.371, 3.963], [10.709, 1.144, 10.514], [1.053, 3.088, 3.041], [8.37, 0.653, 9.374], [4.893, 9.3, 2.081], [11.048, 8.806, 1.189], [3.492, 7.441, 2.34], [0.752, 8.126, 3.373], [8.283, 9.683, 4.857], [5.117, 4.189, 6.022], [8.752, 2.53, 5.963], [5.694, 0.349, 0.879], [1.363, 1.358, 8.424], [9.546, 9.797, 10.681], [5.302, 6.804, 5.735], [7.988, 10.661, 7.297], [0.542, 5.942, 5.038], [10.84, 3.63, 6.088], [3.718, 8.523, 6.903], [6.008, 9.355, 6.062], [8.041, 0.904, 4.354], [9.767, 5.841, 6.99], [3.917, 7.383, 8.993], [6.501, 2.237, 5.548], [4.187, 2.378, 4.915], [10.546, 1.491, 7.051], [8.575, 6.844, 9.056], [2.215, 0.977, 10.586], [10.881, 5.003, 1.723], [4.067, 5.346, 3.805], [4.204, 5.348, 7.853], [8.559, 0.81, 0.873]], "Si": [[8.03, 5.777, 3.742], [8.364, 6.515, 10.606], [5.251, 5.473, 4.864], [3.768, 1.087, 3.965], [1.134, 4.055, 1.771], [9.372, 4.6, 1.323], [3.719, 5.84, 2.271], [9.313, 7.224, 7.682], [0.381, 7.555, 4.849], [5.754, 10.652, 2.293], [9.352, 0.312, 10.634], [0.917, 1.554, 0.341], [10.364, 5.114, 5.665], [7.587, 9.418, 6.362], [4.789, 8.353, 5.729], [5.094, 1.693, 8.95]]}}, "structure_relaxed_by_dft": {"cubic_cell_side_angstrom": 11.008, "positions_angstrom": {"B": [[8.083, 1.993, 1.226], [7.661, 0.376, 8.302], [5.767, 2.821, 5.55], [3.075, 8.04, 7.95], [7.556, 10.642, 3.84], [10.343, 2.431, 6.148], [5.917, 1.605, 0.485], [5.463, 5.871, 0.113], [1.396, 1.914, 3.325], [4.051, 8.375, 2.81], [0.752, 8.276, 7.332], [1.723, 0.492, 5.362], [8.864, 8.302, 3.96], [4.692, 4.128, 7.353], [0.851, 0.965, 7.532], [2.531, 0.855, 9.496], [4.216, 6.025, 8.917], [10.744, 8.626, 2.4], [8.001, 1.828, 5.141], [9.794, 8.588, 0.299]], "O": [[7.977, 8.003, 6.797], [6.978, 10.172, 2.721], [6.551, 5.108, 4.095], [4.739, 5.46, 10.02], [4.794, 0.449, 3.084], [3.016, 0.148, 5.01], [8.152, 5.338, 2.079], [1.156, 2.964, 0.514], [4.159, 8.668, 4.152], [2.858, 2.215, 3.396], [4.953, 2.971, 7.947], [4.959, 5.614, 1.359], [8.759, 4.886, 10.68], [3.768, 0.833, 8.875], [9.448, 8.852, 2.806], [9.152, 7.389, 0.308], [6.369, 0.828, 8.369], [1.76, 8.257, 8.261], [9.107, 5.051, 4.427], [9.779, 7.916, 4.953], [1.094, 8.298, 6.002], [1.137, 0.952, 2.216], [5.468, 2.278, 10.395], [10.469, 8.167, 7.792], [6.747, 2.305, 1.345], [2.331, 4.965, 1.745], [0.947, 1.297, 4.606], [1.347, 0.073, 6.624], [6.662, 6.487, 10.911], [9.06, 2.909, 1.447], [7.803, 7.375, 3.772], [10.805, 0.771, 10.872], [0.739, 3.187, 3.11], [8.615, 0.684, 9.22], [4.703, 9.125, 1.87], [10.947, 8.745, 1.058], [3.313, 7.316, 2.395], [0.729, 8.239, 3.286], [8.134, 9.681, 4.719], [5.169, 4.156, 5.975], [9.284, 1.885, 5.458], [5.611, 0.279, 0.642], [1.401, 1.039, 8.769], [9.289, 9.601, 10.548], [5.192, 6.804, 5.647], [7.978, 10.621, 7.197], [0.525, 6.018, 4.885], [10.807, 3.686, 5.909], [3.625, 8.53, 6.814], [5.908, 9.378, 5.989], [7.514, 0.934, 4.212], [9.685, 5.853, 6.835], [3.812, 7.31, 8.862], [7.093, 2.727, 5.713], [4.886, 1.962, 5.118], [10.822, 1.787, 7.249], [8.417, 6.773, 8.901], [2.422, 0.772, 10.851], [10.722, 4.956, 1.493], [3.977, 5.226, 3.8], [4.086, 5.242, 7.764], [8.393, 0.732, 0.804]], "Si": [[7.938, 5.777, 3.599], [8.214, 6.404, 10.444], [5.184, 5.446, 4.816], [3.844, 1.201, 4.102], [1.014, 4.009, 1.76], [9.207, 4.503, 1.188], [3.613, 5.737, 2.276], [9.178, 7.205, 7.552], [0.343, 7.635, 4.742], [5.529, 10.5, 2.058], [9.341, 0.208, 10.606], [1.101, 1.335, 0.659], [10.298, 5.142, 5.502], [7.495, 9.415, 6.253], [4.692, 8.367, 5.635], [5.126, 1.677, 8.936]]}}, "run_times": ["melt and quench on the learned potential PET-MAD-S 1.6, 6 runs (98 to 103 atoms): 3,578 to 7,460 s each on 4 vCPUs (AMD EPYC, Intel Xeon).", "r²SCAN+rVV10 relaxation in VASP, 6 runs (98 to 103 atoms): 198 to 1,278 s each on 16 vCPUs (AMD EPYC, Intel Xeon).", "r²SCAN response to a field in VASP, 4 runs (98 to 103 atoms): 693 to 1,843 s each on 16 vCPUs (AMD EPYC, Intel Xeon).", "r²SCAN+rVV10 force constants in VASP, 4 runs (98 to 103 atoms): 379 to 699 s each on 16 vCPUs (AMD EPYC, Intel Xeon).", "r²SCAN+rVV10 elastic constants in VASP, 6 runs (98 to 103 atoms): 739 to 949 s each on 16 vCPUs (AMD EPYC, Intel Xeon).", "HSE06 levels in VASP, 4 runs (98 to 103 atoms): 91 to 173 s each on 16 vCPUs (AMD EPYC, Intel Xeon).", "r²SCAN optical spectrum in VASP, 4 runs (98 to 103 atoms): 321 to 542 s each on 16 vCPUs (AMD EPYC, Intel Xeon).", "r²SCAN response to a field in VASP (again, by damped steps, as the Born charges had missed their sum rule), 2 runs (98 atoms): 947 to 1,131 s each on 16 vCPUs (AMD EPYC, Intel Xeon)."]}